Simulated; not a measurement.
{"formula": "InAl2As3", "space_group": "Cc", "property": "point defect", "of": {"defect": "As on In's site"}, "method": {"name": "HSE06 supercell at one k-point, with the atoms held where r²SCAN+rVV10 left them after a search in PBEsol, and corrected for its size", "program": "VASP 6.6.1, with our DFT code for the band gap and the permittivities, and pydefect 0.10.1 for the correction", "known_error": "This sort of defect wasn't checked systematically, but donors' levels deeper than 0.1 eV were 0.3 eV from measured ones on average, and anion vacancies' 0.5 eV."}, "notes": ["Charges from +2 to −2 were calculated, in a supercell of 48 atoms whose images lie 10.8 Å apart. There, at one mean-value k-point, away from Γ, VASP relaxed 17 defect structures with PBEsol, and then, with r²SCAN+rVV10, the best at each charge that the defect held. A relaxation stops, often at its first step in the second functional, once it is predicted to gain under 4 meV more in the first or 8 meV in the second, and that gain is counted. One that runs out of steps may have up to 50 meV left. The size correction (after Kumagai and Oba) uses a static permittivity of 11.4 to 11.6 by axis.", "Only the nearest neighbours are listed, so longer bonds may be left out.", "The remaining notes are on the crystal's structure and ground state.", "The gap in r²SCAN+rVV10 is typically 20 to 30% too narrow, by our tests."], "caution": "Some of these results are doubtful; see the notes after them.", "values": {"host_band_gap_eV": 2.04, "stable_charges": [2, 1, 0, -1], "transition_levels": [{"charges": "+2/+1", "above_valence_band_eV": 0.54, "below_conduction_band_eV": 1.49}, {"charges": "+1/0", "above_valence_band_eV": 0.94, "below_conduction_band_eV": 1.1}, {"charges": "0/-1", "above_valence_band_eV": 2.01, "below_conduction_band_eV": 0.03}]}, "structure": {"cell": {"a": 7.094, "b": 12.304, "c": 7.09, "beta": 109.35}, "sites": [["In", "4a", 0, 0.0862, 0], ["Al", "4a", 0.0007, 0.2534, 0.5007], ["Al", "4a", 0.0006, 0.4172, 1], ["As", "4a", 0.1075, 0.4178, 0.3675], ["As", "4a", 0.1329, 0.2605, 0.8693], ["As", "4a", 0.1367, 0.0926, 0.3901]], "relaxed_in": "r²SCAN+rVV10", "starting_structure": "a calculated one from the Alexandria database"}, "ground_state": {"method": "r²SCAN+rVV10", "program": "our DFT code", "energy_above_hull_meV_per_atom": 3, "magnetic_order": "none"}, "notes_on_the_results": {"notes": ["VASP then ran HSE06 on five of the defect's structures and on the perfect cell, with the atoms held. Those are the states that were stable in r²SCAN or might become so, and the hybrid hasn't tested any other charge. The valence-band top is the perfect cell's highest level, moved by r²SCAN's step from its k-point to the true top, and the gap of 2.0 eV is HSE06's by our DFT code.", "As the Fermi level rises through the gap, the defect's charge goes from +2 to +1, then 0, then −1. (+2/+1) lies 0.54 eV above the valence-band top and 1.49 eV below the conduction-band bottom. (+1/0) lies 0.94 eV above the valence-band top and 1.10 eV below the conduction-band bottom. (0/−1) lies 2.01 eV above the valence-band top and 0.03 eV below the conduction-band bottom.", "Counting from the valence-band top, the study from r²SCAN+rVV10's energies, in the same gap, has (+2/+1) at 0.42 eV; (+1/0) at 0.86 eV; (0/−1) at 1.93 eV; (−1/−2) at 2.04 eV.", "At a charge of +2, it has 4 As at 2.47 to 2.52 Å, where In had 4 As at 2.62 Å. At a charge of +1, with one unpaired electron and 81% of the atoms' spin on five As, it has 4 As at 2.52 to 2.59 Å, where In had 4 As at 2.62 Å. At a charge of 0, it has 4 As at 2.57 to 2.72 Å, where In had 4 As at 2.62 Å. At a charge of −1, with one unpaired electron and 57% of the atoms' spin on one As, it has 4 As at 2.56 to 2.92 Å, where In had 4 As at 2.62 Å, and lies 0.6 Å off the site.", "The level (0/−1) lies so near the conduction-band bottom that the charge −1 may not be stable."]}, "run_times": {"this_property": ["Our DFT code, r²SCAN single point, 2 runs (12 atoms): 22 s (36 k-points) and 24 s (135 k-points) on 4 vCPUs.", "Our DFT code, r²SCAN single point with band energies, 3 runs (12 atoms): from 26 s (4×4×4 k-mesh, bands at 4 k-points) to 30 s (36 k-points, bands at 64 k-points) on 4 vCPUs (Intel Xeon), summing to 83 s.", "Our DFT code, HSE06 single point with band energies (12 atoms, 36 k-points, bands at 2 k-points): 85 s on 16 vCPUs (AMD EPYC).", "Our DFT code, r²SCAN DFPT Γ-point phonons, permittivity and Born charges with their ground state (12 atoms, 60 k-points, 6×6×6 k-mesh for the density and further k-points of its own for the field's response): 10 min on 4 vCPUs (Intel Xeon 6975P-C).", "pydefect, finite-size charge corrections, 20 runs: 2 to 4 s each on 4 vCPUs, summing to 47 s.", "Its runs, timed or not, include those on the perfect crystal, and the semilocal search for the defect's structures."]}}